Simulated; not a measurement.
{"formula": "ScNiRu", "space_group": "Imma", "property": "Mössbauer parameters", "of": {"nucleus": "99Ru"}, "method": {"name": "r²SCAN", "program": "dft", "known_error": "In our tests its isomer shifts missed 11 measured ones by 0.06 mm/s on average, of a range of 1.9."}, "notes": ["The parameters are for atoms at rest. Velocities are for the γ ray of 89.4 keV. The coupling is eQVzz, for the excited level's tabulated quadrupole moment Q of +231 mb (Stone, IAEA, INDC(NDS)-0833, 2021).", "The isomer shift is against Ru metal, from the density at the nucleus by a straight line that is fitted to the measured shifts of 11 sites. Four of those are complex ions, which we calculated in salts of our own choice. We haven't compared this nucleus's calculated couplings with measured ones."], "values": {"sites": {"Ru": {"isomer_shift_mm_per_s": 0.24, "quadrupole_coupling_mm_per_s": -0.5, "Vzz_1e21_V_per_m2": -6.45, "asymmetry": 0.72, "Vzz_axis": "at 72° to its shortest bond (to Ru)"}}}, "structure": {"cell": {"a": 4.893, "b": 4.953, "c": 7.326}, "sites": [["Sc", "4e", 0, 0.25, 0.6268], ["Ni", "4c", 0.25, 0.25, 0.25], ["Ru", "4a", 0, 0, 0]], "relaxed_in": "r²SCAN", "starting_structure": "a calculated one, made by putting other elements into a structure from the Materials Project or the Crystallography Open Database and relaxing it with the learned potential PET-OMat"}, "ground_state": {"method": "r²SCAN", "program": "dft", "energy_above_hull_meV_per_atom": 0, "magnetic_order": "none"}, "notes_on_the_results": {"notes": ["By Löwdin's projections, Ru's d orbitals hold 7.47 electrons, and dxy + dx²−y² − (dxz + dyz)/2 − dz² is 0.00, with z along the axis of Vzz. These counts move charge from anions to cations, so they compare only between sites with like neighbours, and to about 0.03 electron. A positive imbalance makes Vzz more positive, but uneven p orbitals, which aren't counted, often outweigh it."]}, "run_times": {"this_property": ["r²SCAN single point with electric field gradients (6 atoms, 4,608 k-points): 21 s on 16 vCPUs (AMD EPYC).", "r²SCAN single point with electric field gradients (6 atoms, 1,944 k-points): 32 s on 4 vCPUs (AMD EPYC).", "r²SCAN single point (6 atoms, 10×10×10 k-mesh): 29 s on 4 vCPUs (AMD EPYC).", "Together these used 9.7 vCPU-minutes."]}}